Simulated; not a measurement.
{"formula": "LaCr4Al8", "space_group": "I4/mmm", "property": "surface energy and work function", "of": {"face": "(1 0 1)", "terminations": ["LaCr2Al2, with Al at 1.23 Å beneath it as cut", "Al, with Al at 0.37 Å and Cr2Al2 at 1.04 Å beneath it as cut"]}, "method": {"name": "r²SCAN on a slab", "program": "dft", "known_error": "In our r²SCAN tests on four faces of Fe and Ni, work functions were 0.25 to 1.0 eV too low, and Fe's mean surface energy matched measurement; other magnets' are untested."}, "notes": ["The slab was started in the crystal's magnetic order, and no other was tried at the face.", "The surface stress is rough: in our test on one face of a metal, it went from 0.8 to 1.9 N/m with the mesh and the thickness.", "The moments are sizes, for each element's outermost atoms, however deep those lie. Each is within a sphere whose radius is about 0.4 of its atom's shortest bond, so a change in that bond at the face changes the value by that alone.", "The cut breaks 20.7 Al–Al (2.83 to 3.24 Å), 16.6 Cr–Al (2.64 to 2.80 Å), 10.4 La–Al (3.22 to 3.35 Å), 4.1 Cr–Cr (2.62 Å) and 4.1 La–Cr (3.49 Å) bonds per nm², for the two new faces together.", "The slab's two sides differ, so its energy and stress are their means, and any pair of numbers is in the order of the terminations.", "The slab is bare and stoichiometric. A learned potential (PET-OMat) chose its cut and starting positions, from which r²SCAN relaxed it, with its middle held. A reconstruction may have been missed, and no other thickness was tried.", "The remaining notes are on the crystal's structure and ground state.", "r²SCAN puts the magnetic metals Cr, Fe and Co too low in energy beside many of their compounds, so one that has been made can seem unstable, most of all where that element is among its competing phases.", "r²SCAN can give a metal moments that are too large, or that the real one lacks, and can choose the wrong order."], "values": {"mean_surface_energy_J_per_m2": 1.53, "work_function_eV": [3.59, 4.4], "mean_tensile_surface_stress_averaged_over_directions_N_per_m": 0.7, "outer_atoms_move_out_from_slab_middle_A": [{"Cr": -0.01, "La": 0.07, "Al": -0.12}, {"Al": -0.16}], "moment_within_spheres_of_topmost_atoms_μB": [{"Cr": 3.57}, {"Cr": 3.23}], "their_moment_within_spheres_in_the_crystal_μB": [{"Cr": 3.02}, {"Cr": 3.02}]}, "structure": {"cell": {"a": 9.152, "c": 5.23}, "sites": [["La", "2a", 0, 0, 0], ["Cr", "8f", 0.25, 0.25, 0.25], ["Al", "8i", 0.3519, 0, 0], ["Al", "8j", 0.2709, 0.5, 0]], "relaxed_in": "r²SCAN", "starting_structure": "a calculated one from the Materials Project", "slab": {"atoms": 78, "thickness_A": 13.6, "surface_cell": {"a": 9.15, "b": 10.54, "gamma": 90.0}}}, "ground_state": {"method": "r²SCAN", "program": "dft", "energy_above_hull_meV_per_atom": 9, "magnetic_order": "antiferromagnetic"}, "notes_on_the_results": {"notes": ["Another cut of this face gives 1.52 J/m², as the mean of its two sides."]}, "run_times": {"this_property": ["The learned potential PET-OMat, first guess at the structure, which DFT may not use (26 atoms): 9 s on 4 vCPUs (Intel Xeon).", "The learned potential PET-OMat, screening and relaxations of candidate slabs, 4 runs: from 39 s (at most 96 atoms, 1 face) to 2.5 min (at most 200 atoms, 6 faces) on 16 vCPUs (Intel Xeon), summing to 5.5 min.", "r²SCAN relaxation in a fixed cell, 6 runs (spin-polarised, cell with vacuum): from 87 s (52 atoms, 21 k-points, 7 steps) to 13 min (78 atoms, 16 k-points, 5 steps) on 16 vCPUs (Intel Xeon), summing to 22 min.", "r²SCAN single point, 7 runs (spin-polarised): from 76 s (52 atoms, 55 k-points, cell with vacuum) to 7.7 min (78 atoms, 36 k-points, cell with vacuum) on 16 vCPUs, summing to 21 min.", "r²SCAN single point (26 atoms, 528 k-points, spin-polarised): 5 s on one H100 GPU.", "r²SCAN single point (26 atoms, 605 k-points, spin-polarised): 8.0 min on 4 vCPUs (Intel Xeon 6975P-C).", "Together these used 14 vCPU-hours and 5 s of an H100.", "These runs were for 6 cuts of its faces together."]}}